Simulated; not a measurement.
{"formula": "Hf2CoNi", "space_group": "P4/mmm", "property": "magnetic ground state among collinear orders", "method": {"name": "r²SCAN", "program": "dft", "known_error": "On metals of V to Ni other than oxides and halides in our tests, it told rightly whether a magnet has a net moment or is an antiferromagnet in 82 of 96, made strong magnets' net moments 14% too large on average, and gave moments to 13 of 22 that have no magnetic order. Its competing phases and elements may have used any of our builds. Put on one zero, their energies agreed within 0.13 meV per atom in nine of ten, but about one magnetic run in fifty ended in another state."}, "notes": ["The moments are spins alone, and a site's is that within a sphere whose radius is about 0.4 of its atom's shortest bond.", "The values with spin–orbit coupling rest on a further run, with no atom moved and the spins started along c. All the others leave it out.", "r²SCAN puts the magnetic metals Cr, Fe and Co too low in energy beside many of their compounds, so one that has been made can seem unstable, most of all where that element is among its competing phases.", "Plain r²SCAN's moments in the antiferromagnetic metals that we tested were about right where the measured ones are large, but 1 to 2 μB too high where those are about 2 μB or less. Plain r²SCAN also gives moments, small or large, to many metals that have no magnetic order."], "caution": "Some of these results are doubtful; see the notes after them.", "values": {"magnetic_order": "antiferromagnetic", "kind_of_order_is_decided_in_this_method": true, "net_moment_μB_per_formula_unit": 0.0, "site_moments_μB": {"Hf": [0.1, -0.1, 0.0], "Co": [1.48, -1.48]}, "with_spin_orbit": {"sizes_of_spin_moments_μB": {"Co": 1.49}}, "without_it_on_the_same_k_points": {"sizes_of_spin_moments_μB": {"Co": 1.49}}, "list_of_orders": [{"order": "the ground state's order (spins opposed in none of the Co–Co pairs at 3.19 Å and half at 4.46 Å)", "energy_meV_per_magnetic_atom": -16.2}, {"order": "parallel spins", "energy_meV_per_magnetic_atom": 0}, {"order": "spins opposed in half of the Co–Co pairs at 3.19 Å and half at 4.46 Å", "energy_meV_per_magnetic_atom": 9.7}, {"order": "spins opposed in half of the Co–Co pairs at 3.19 Å and none at 4.46 Å", "energy_meV_per_magnetic_atom": 31}, {"order": "spins opposed in all of the Co–Co pairs at 3.19 Å and none at 4.46 Å", "energy_meV_per_magnetic_atom": 39}]}, "structure": {"cell": {"a": 4.48, "c": 3.16}, "sites": [["Hf", "2e", 0, 0.5, 0.5], ["Co", "1a", 0, 0, 0], ["Ni", "1c", 0.5, 0.5, 0]], "relaxed_in": "r²SCAN", "starting_structure": "a calculated one from the Alexandria database"}, "ground_state": {"method": "r²SCAN", "program": "dft", "energy_above_hull_meV_per_atom": 76}, "notes_on_the_results": {"notes": ["By their coarse meshes of k-points, the list's energies can be several meV off.", "Another structure of this formula, one built by analogy with a form of Zr₂CoNi, in space group Amm2, lies 11 meV per atom below the crystal.", "Spins are parallel out to 3.16 Å, and opposed in half of the Co–Co pairs at 4.48 Å and in half at 5.48 Å. The spins form alternating (100) layers, 4.5 Å apart.", "This is the lowest state found from ten collinear starts. The list's distances and energies, per Co, are from rougher runs with fewer k-points, on the structure relaxed from parallel spins. With the two compared states relaxed and with the full k-points, this state lies 20 meV per Co below parallel spins. The list leaves out further states, from +40 up."]}}